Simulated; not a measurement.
{"formula": "BaSr4Au2O8", "space_group": "I4/mmm", "property": "point defect", "of": {"defect": "Li on Sr's site"}, "method": {"name": "r²SCAN supercell at one k-point, searched from several starting structures in PBEsol, corrected for its size, and set against HSE06's band edges", "program": "VASP 6.6.1, with our DFT code for the band edges and the permittivity, and pydefect 0.10.1 for the correction", "known_error": "Twenty-four acceptors' levels were 0.26 eV from measured ones on average, and mostly too deep, and localised holes were up to 0.8 eV too deep; formation energies were 0.5 eV off for Schottky and Frenkel pairs, nearly all in halides, and a like calculation of neutral oxygen vacancies was 0.8 eV off."}, "notes": ["Charges from +1 to −1 were calculated, in a supercell of 60 atoms whose images lie 10.7 Å apart. There, at one mean-value k-point, away from Γ, VASP relaxed ten defect structures with PBEsol, and then, with r²SCAN, the best at each charge that the defect held. A relaxation stops, often at its first step in the second functional, once it is predicted to gain under 4 meV more in the first or 8 meV in the second, and that gain is counted. One that runs out of steps may have up to 50 meV left. The size correction (after Kumagai and Oba) uses a static permittivity of 12.4 to 13.4 by axis.", "The remaining notes are on the crystal's structure and ground state.", "In our tests on compounds of Rh, Ir, Pd, Pt or Au with oxygen or a halogen, the gap in r²SCAN was typically 30 to 50% narrower than HSE06's, which may itself be too wide."], "caution": "Some of these results are doubtful; see the notes after them.", "structure": {"cell": {"a": 8.434, "c": 6.584}, "sites": [["Ba", "2a", 0, 0, 0], ["Sr", "8h", 0.2784, 0.2784, 0], ["Au", "4d", 0, 0.5, 0.25], ["O", "16n", 0, 0.2603, 0.2432]], "relaxed_in": "r²SCAN", "starting_structure": "a calculated one, made by putting other elements into a structure from the Materials Project or the Crystallography Open Database and relaxing it with the learned potential PET-OMat"}, "values": {"host_band_gap_eV": 3.02, "stable_charges": [0, -1], "further_charges_may_be_stable": true, "transition_levels": [{"charges": "0/-1", "above_valence_band_eV": 0.63, "below_conduction_band_eV": 2.38, "kind": "hole localised at the defect"}], "formation_energy_with_fermi_level_at_valence_band_top_eV": {"0": 1.84, "-1": 2.48}, "formation_energy_with_fermi_level_in_mid_gap_eV": 0.97, "growth_for_these_energies": {"favours_the_defect": "most", "chemical_potentials_from_elements_at_0_K_eV": {"Li": -2.45, "Sr": -4.85}, "in_equilibrium_with": ["elemental Au", "O₂ gas at 1000 K and 1 bar", "solid Ba₂AuO₃ (structure by analogy)", "solid Li₅AuO₄ from the Materials Project"]}, "unpaired_electrons": {"0": 1, "-1": 0}, "capture_of_a_carrier": {"charge_before": 0, "captures": "electron", "zero_phonon_line_eV": 2.38, "relaxation_energy_eV": 0.7, "mean_phonon_energy_meV": 57, "huang_rhys_factor": 12.3, "classical_barrier_to_nonradiative_capture_eV": 1.02, "emission_peak_if_radiative_eV": 1.69, "emission_width_at_300_K_eV": 0.52}}, "ground_state": {"method": "r²SCAN", "program": "our DFT code", "energy_above_hull_meV_per_atom": 0, "magnetic_order": "none"}, "notes_on_the_results": {"notes": ["Aligned by the mean electrostatic potential, HSE06's valence-band top lies 0.87 eV below r²SCAN's, and its conduction-band bottom 0.40 eV above r²SCAN's, whose gap is 1.74 eV with the supercell's settings. These values leave out spin–orbit coupling, which narrows the ground state's gap by 0.04 eV. Unless it is said below, a deep level stays put while those edges move, so its depth changes by that edge's shift.", "At the level (0/−1) the hole is localised on and around one O (one with 1 Au, 1 Ba, 1 Li and 3 Sr neighbours). Its energy is taken from the orbital that it empties, in the distorted cell with that orbital filled, since r²SCAN would spread it out, and moves with the valence-band top from r²SCAN to HSE06. It isn't known whether the defect can turn positive, since no starting structure put a second hole into the first one's distortion.", "At a charge of −1, it has 4 O at 2.23 to 2.27 Å, where Sr had 8 O at 2.54 to 2.85 Å (of which 4 O are now 3.39 to 3.42 Å away), and lies 0.6 Å off the site. At a charge of 0 the defect has the localised hole. 37% of its orbital is on one O, with 27% on one Au and 18% on another O nearby. The first O's bond to Au, of 2.03 Å, shortens by 0.09 Å, its bond to Li, of 2.23 Å, lengthens by 0.40 Å, its 3 bonds to Sr, of 2.51 to 2.91 Å, lengthen by between 0.00 and 0.10 Å, and its bond to Ba, of 2.75 Å, lengthens by 0.09 Å.", "At a charge of 0 the defect can capture an electron from the conduction-band bottom, which frees 2.38 eV. The atoms then move, by 2.2 amu^½ Å in mass-weighted distance, and give 0.70 eV to phonons, so the emission peaks at 1.69 eV. Of that relaxation, 0.31 eV is the correction for the cell's size, mostly for the ions' polarisation beyond it. The motion and its forces are only those within the cell. By the forces that set off that motion, the phonons' mean energy is 57 meV, and so the Huang–Rhys factor is 12. That makes the band 0.47 eV wide at half its height in the cold, and 0.52 eV at 300 K. The two states' parabolas cross 1.0 eV up, which is the classical barrier to capture without light. Any error in HSE06's gap passes into these energies. Stiff modes rule the phonons' mean energy, so the Huang–Rhys factor is a lower bound. The electron is taken from its band's edge, though by this method it first traps itself in this crystal, by perhaps 0.25 eV, which would lower the zero-phonon line by as much. In our tests in GaN, this method's emission peaks were 0.15 to 0.9 eV too low.", "By this method a hole also traps itself in the perfect crystal, by perhaps 0.27 eV, so no more than the rest of its depth binds it to the defect.", "O₂ is taken as no richer than at 1000 K and 1 bar, and all else is at 0 K. With the Fermi level less than 0.54 eV below the conduction-band bottom its energy is below zero, so it would form until it had pushed the Fermi level back.", "Only the nearest neighbours are listed, so longer bonds may be left out. HSE06 often makes so wide a gap too narrow, by a few tenths of an eV or, in the widest, by over 2 eV, so levels may lie further from one edge or both than is given, and one just inside the true gap may be missed. The edges' error also passes into the formation energies of charged states, and of those with a shallow or localised carrier."]}, "run_times": {"this_property": ["Our DFT code, r²SCAN single point (15 atoms, 45 k-points): 9 s on 4 vCPUs (Intel Xeon).", "Our DFT code, HSE06 single point with band energies (15 atoms, 45 k-points, bands at 1 k-point): 44 s on 16 vCPUs (AMD EPYC).", "Our DFT code, r²SCAN single point with band energies (15 atoms, 5×5×5 k-mesh, bands at 4 k-points): 12 s on 4 vCPUs (Intel Xeon).", "Our DFT code, r²SCAN DFPT Γ-point phonons, permittivity and Born charges with their ground state (15 atoms, 4×4×4 k-mesh, further k-points of its own for the field's response): 43 s on 16 vCPUs (AMD EPYC).", "pydefect, finite-size charge corrections, 16 runs: 2 to 3 s each on 4 vCPUs (AMD EPYC), summing to 44 s.", "Its runs, timed or not, include those on the perfect crystal, and any on an element, but not those behind its hull of competing phases."]}}